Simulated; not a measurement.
{"formula": "Ce2Th3O9", "space_group": "I-4m2", "property": "Bader charges", "method": {"name": "r²SCAN+U (U = 1 eV on Ce), with Bader's analysis of the density", "program": "our DFT code", "known_error": "In our tests on over 100 crystals, our DFT code's and VASP's mean charges of an element differed by 0.01 e in the median, and by about 0.3 e at most, in perchlorates, where our DFT code's match a calculation with all the electrons."}, "notes": ["Sites are numbered by element in the order of the structure's list, and are given only where an element's atoms differ by 0.05 e or more.", "A Bader charge is not an oxidation state: in a salt it's usually smaller, and in an alloy it also counts how the atoms share the space.", "Our own script averages the atoms' charges, and gives any maximum of the density on a bond between two like atoms of a non-metal or metalloid to those atoms.", "The values leave out spin–orbit coupling.", "The remaining notes are on the crystal's structure and ground state.", "In our tests on UO₂, CeO₂ and CeF₃, the gap in r²SCAN+U was about 1 to 3 eV too narrow (against the measured gaps in Chen and Kaltsoyannis, J. Phys. Chem. C 126, 11426, 2022; Lukens et al., Chemical Science, 2023; and Itoh et al., Journal of Luminescence, 2009).", "r²SCAN+U can choose the wrong magnetic order, or give one to a crystal that really has none."], "caution": "The crystal's structure or ground state is in some doubt; see the notes after the results.", "values": {"mean_charges_e": {"Ce": 2.06, "Th": 2.77, "O": -1.38}, "charges_of_unlike_sites_e": {"O1": -1.43, "O2": -1.39, "O3": -1.37, "O4": -1.39, "O5": -1.36}, "mean_basin_volumes_Å3": {"Ce": 20.4, "Th": 17.2, "O": 14.3}}, "structure": {"cell": {"a": 3.965, "c": 28.11}, "sites": [["Ce", "4e", 0, 0, 0.1951], ["Th", "2a", 0, 0, 0], ["Th", "4e", 0, 0, 0.4002], ["O", "2c", 0, 0.5, 0.25], ["O", "4f", 0, 0.5, 0.0469], ["O", "4f", 0, 0.5, 0.1449], ["O", "4f", 0, 0.5, 0.5529], ["O", "4f", 0, 0.5, 0.6548]], "relaxed_in": "r²SCAN+U (U = 1 eV on Ce)", "starting_structure": "a calculated one from the Alexandria database"}, "ground_state": {"method": "r²SCAN+U", "program": "our DFT code", "energy_above_hull_meV_per_atom": 45, "magnetic_order": "ferromagnetic", "kind_of_order_is_decided_in_this_method": false}, "notes_on_the_results": {"notes": ["The remaining notes are on the crystal's structure and ground state.", "The magnetic order is undecided, since the lowest states are too close to rank with confidence."]}, "run_times": {"this_property": ["Our DFT code, r²SCAN+U single point with Bader charges (14 atoms, 192 k-points, spin-polarised): 2.3 min on 16 vCPUs (Intel Xeon)."]}}